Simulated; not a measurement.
{"formula": "Ba3In2O6", "space_group": "I4/mmm", "property": "point defect", "of": {"defect": "interstitial O"}, "method": {"name": "r²SCAN supercell at one k-point, searched from several starting structures in PBEsol, relaxed in VASP, given its energies by single points in our DFT code, corrected for its size, and set against HSE06's band edges", "program": "VASP 6.6.1 for the supercells' structures, with our DFT code for their energies, our DFT code for the band edges and the permittivity, and pydefect 0.10.1 for the correction", "known_error": "This sort of defect wasn't checked systematically, but donors' levels deeper than 0.1 eV were 0.4 eV from measured ones on average, and anion vacancies' 0.6 eV, and localised holes were up to 0.8 eV too deep; formation energies were 0.5 eV off for Schottky and Frenkel pairs, nearly all in halides, and a like calculation of neutral oxygen vacancies was 0.8 eV off. All those tests but the oxygen vacancies' had VASP's energies for the supercells, and not our DFT code's. The cells weren't relaxed again in our DFT code, which would usually change the energies only slightly. A capture's relaxation and emission peak are more sensitive to that."}, "notes": ["Charges from 0 to −2 were calculated, in a supercell of 99 atoms whose images lie 12.6 Å apart. There, at one mean-value k-point, away from Γ, VASP relaxed nine defect structures with PBEsol, and then, with r²SCAN, the best at each charge that the defect held. A relaxation stops, often at its first step in the second functional, once it is predicted to gain under 4 meV more in the first or 8 meV in the second, and that gain is counted. One that runs out of steps may have up to 50 meV left. The size correction (after Kumagai and Oba) uses a static permittivity of 17 to 25 by axis.", "The remaining notes are on the crystal's structure and ground state.", "The gap of an oxide of Zn, Cd, In or tetravalent Sn in r²SCAN is often half the real one."], "caution": "Some of these results are doubtful; see the notes after them.", "values": {"host_band_gap_eV": 2.1, "stable_charges": [0, -1, -2], "further_charges_may_be_stable": true, "transition_levels": [{"charges": "0/-1", "above_valence_band_eV": null, "below_conduction_band_eV": null}, {"charges": "-1/-2", "above_valence_band_eV": 0.72, "below_conduction_band_eV": 1.38, "kind": "hole localised at the defect"}], "formation_energy_with_fermi_level_at_valence_band_top_eV": {"0": 1.54, "-1": 1.95, "-2": 2.67}, "formation_energy_with_fermi_level_in_mid_gap_eV": 0.57, "growth_for_these_energies": {"favours_the_defect": "most", "chemical_potentials_from_elements_at_0_K_eV": {"O": -1.1}, "in_equilibrium_with": ["O₂ gas at 1000 K and 1 bar"]}, "opposite_growth": {"chemical_potentials_from_elements_at_0_K_eV": {"O": -3.28}, "in_equilibrium_with": ["solid BaO from the Materials Project", "solid BaIn₄ from the Materials Project"], "adds_to_formation_energy_eV": 2.18}, "unpaired_electrons": {"0": 0, "-1": 1, "-2": 0}, "capture_of_a_carrier": {"charge_before": -1, "captures": "electron", "zero_phonon_line_eV": 1.38, "relaxation_energy_eV": 0.76, "mean_phonon_energy_meV": 43, "huang_rhys_factor": 17.6, "classical_barrier_to_nonradiative_capture_eV": 0.12, "emission_peak_if_radiative_eV": 0.62, "emission_width_at_300_K_eV": 0.52}}, "structure": {"cell": {"a": 4.203, "c": 21.653}, "sites": [["Ba", "2a", 0, 0, 0], ["Ba", "4e", 0, 0, 0.1831], ["In", "4e", 0, 0, 0.3977], ["O", "4e", 0, 0, 0.3016], ["O", "8g", 0, 0.5, 0.084]], "relaxed_in": "r²SCAN", "starting_structure": "a measured one from the Crystallography Open Database"}, "ground_state": {"method": "r²SCAN", "program": "our DFT code", "energy_above_hull_meV_per_atom": 0, "magnetic_order": "none"}, "notes_on_the_results": {"notes": ["Aligned by the mean electrostatic potential, HSE06's valence-band top lies 0.57 eV below r²SCAN's, and its conduction-band bottom 0.19 eV above r²SCAN's, whose gap is 1.33 eV with the supercell's settings. Unless it is said below, a deep level stays put while those edges move, so its depth changes by that edge's shift.", "The formation energies and levels are from single points in our DFT code with r²SCAN, at the same k-point, on the structures that VASP relaxed: the perfect cell's and the defect's at charges of 0 and −2, and also as the trapped hole distorts it. The elements' energies are our DFT code's too, as the chemical potentials are. The structures, the spins, the orbitals that decide which states count and the relaxation that follows a capture are VASP's. So are r²SCAN's own gap and band edges above, and the energy by which the perfect crystal traps a carrier, which therefore compares only roughly with the energies here.", "The level (0/−1) isn't settled, since if the localised hole comes out too deep, it comes out too near the valence band. The crossing (0/−2) doesn't depend on that, and lies 0.56 eV above the valence-band top. At the level (−1/−2) the hole is localised on a single O (one with 4 Ba and 2 In neighbours). Its energy is taken from the orbital that it empties, in the distorted cell with that orbital filled, since r²SCAN would spread it out, and moves with the valence-band top from r²SCAN to HSE06.", "At a charge of −2, it has 2 In at 2.09 Å and 4 Ba at 2.84 Å. At a charge of 0, it has 1 O at 1.50 Å, and one O atom has moved 0.8 Å away from it. At a charge of −1 the defect has the localised hole. 63% of its orbital is on one O, with 17% in all on two more O nearby. The first O's 2 bonds to In, of 2.09 Å, lengthen by 0.07 Å, and its 4 bonds to Ba, of 2.84 Å, lengthen by 0.06 Å. Farther out, four O at 2.95 to 6.10 Å move most, by 0.14 to 0.18 Å inwards.", "From its element at 0 K, whatever else that would form, it costs 1.10 eV less.", "At a charge of −1 the defect can capture an electron from the conduction-band bottom, which frees 1.38 eV. The atoms then move, by 2.8 amu^½ Å in mass-weighted distance, and give 0.76 eV to phonons, so the emission peaks at 0.62 eV. Of that relaxation, 0.29 eV is the correction for the cell's size, mostly for the ions' polarisation beyond it. The motion and its forces are only those within the cell. By the forces that set off that motion, the phonons' mean energy is 43 meV, and so the Huang–Rhys factor is 18. That makes the band 0.43 eV wide at half its height in the cold, and 0.52 eV at 300 K. The two states' parabolas cross 0.12 eV up, which is the classical barrier to capture without light. Any error in HSE06's gap passes into these energies. Stiff modes rule the phonons' mean energy, so the Huang–Rhys factor is a lower bound. In our tests in GaN, this method's emission peaks were 0.15 to 0.9 eV too low.", "No run was made at a positive charge, since the search stops where PBEsol shows no level of the defect's own for more holes, so such a state isn't ruled out.", "By this method a hole also traps itself in the perfect crystal, by 0.18 eV, so no more than the rest of its depth binds it to the defect.", "These numbers aren't settled, and are only for information. Counted from the valence-band top, the runs put the level (0/−1) at 0.40 eV.", "O₂ is taken as no richer than at 1000 K and 1 bar, and all else is at 0 K. With the Fermi level less than 0.76 eV below the conduction-band bottom its energy is below zero, so it would form until it had pushed the Fermi level back.", "The charge −1 is stable by only 0.16 eV, which is within this method's error, so it may not be stable at all. Only its likeliest places were calculated, so a lower one may have been missed. Only the nearest neighbours are listed, so longer bonds may be left out."]}, "run_times": {"this_property": ["Our DFT code, r²SCAN single point, 5 runs: from 6 s (11 atoms, 64 k-points) to 87 s (100 atoms, 1 k-point) on 4 vCPUs, summing to 4.3 min.", "Our DFT code, HSE06 single point with band energies (11 atoms, 147 k-points, bands at 2 k-points): 84 s on 16 vCPUs (AMD EPYC).", "Our DFT code, r²SCAN single point with band energies, 2 runs (11 atoms, 147 k-points): 13 s (bands at 19 k-points) and 22 s (bands at 4 k-points) on 4 vCPUs (Intel Xeon).", "Our DFT code, r²SCAN DFPT Γ-point phonons, permittivity and Born charges with their ground state (11 atoms, 100 k-points, further k-points of its own for the field's response): 35 s on 16 vCPUs (AMD EPYC).", "pydefect, finite-size charge corrections, 13 runs: 2 to 7 s each on 4 vCPUs, summing to 47 s.", "Its runs, timed or not, include those on the perfect crystal, and any on an element, but not those behind its hull of competing phases."]}}